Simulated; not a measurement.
{"formula": "Sr2CaN", "space_group": "Immm", "property": "relaxed structure and formation energy", "method": {"name": "r²SCAN+rVV10", "program": "dft", "known_error": "On layered crystals in our tests, it missed measured formation enthalpies by 0.08 eV per atom and volumes by 1.9% on average. Its competing phases and elements may have used any of our builds. Put on one zero, their energies agreed within 0.13 meV per atom in nine of ten, but about one magnetic run in fifty ended in another state."}, "notes": ["A learned potential took the relaxation's first steps, and DFT finished it. No distortion of lower symmetry was looked for, except any that an order of spins or orbitals brings, so the crystal may be unstable against one.", "The hull is built from a list of measured and predicted phases of these elements, in the same method. Most of those were relaxed by a learned potential and then loosely by DFT, which in a few left the potential's cell as it was.", "The states at the Fermi level are averaged over about 0.1 eV.", "The formation energy is relative to fcc Sr (ferromagnetic in r²SCAN+rVV10, unlike the real metal; the moments lower that metal by about 8 meV per Sr atom), fcc Ca and N₂ molecules.", "Our list of phases has no other structure of this formula, so none was compared."], "caution": "Some of these results are doubtful; see the notes after them.", "structure": {"cell": {"a": 3.92, "b": 4.967, "c": 13.244}, "sites": [["Sr", "4i", 0, 0, 0.3682], ["Ca", "2a", 0, 0, 0], ["N", "2d", 0.5, 0, 0.5]], "relaxed_in": "r²SCAN+rVV10", "before_relaxation": {"source": "a calculated one from the Alexandria database", "space_group": "Immm", "cell": {"a": 3.922, "b": 5.016, "c": 13.202}, "sites": [["Sr", "4i", 0, 0, 0.3657], ["Ca", "2a", 0, 0, 0], ["N", "2d", 0.5, 0, 0.5]]}}, "values": {"formation_energy_eV_per_atom": -0.53, "energy_above_hull_meV_per_atom": 91, "cohesive_energy_eV_per_atom": 3.25, "band_gap_eV": 0.0, "states_at_fermi_level_per_eV_per_atom": 0.53, "unenhanced_sommerfeld_coefficient_mJ_per_K2_per_mol_of_atoms": 1.26, "density_g_per_cm3": 2.95, "volume_Å3_per_atom": 32.23, "magnetic_order": "ferromagnetic", "kind_of_order_is_decided_in_this_method": false, "net_moment_μB_per_formula_unit": 0.45, "dimensions_of_bonding": 2, "is_polar": false, "nearest_neighbours_Å": {"Ca–N": 2.48, "Sr–N": 2.62}, "neighbours": {"Sr": "2 N at 2.62 Å (97° apart)", "Ca": "2 N at 2.48 Å (180° apart)", "N": "2 Ca at 2.48 Å and 4 Sr at 2.62 Å [NCa₂Sr₄ octahedron, angles 83 to 97°]"}, "shortest_distances_of_other_pairs_Å": {"Sr–Sr": 3.49, "Sr–Ca": 3.61, "Ca–Ca": 3.92}, "lowest_mixture_of_other_formulas": [{"formula": "Ca2N", "space_group": "R-3m", "share_of_atoms": 0.375, "formation_energy_eV_per_atom": -0.931, "structure_is_from": "the Materials Project"}, {"formula": "Sr2N", "space_group": "R-3m", "share_of_atoms": 0.375, "formation_energy_eV_per_atom": -0.724, "structure_is_from": "the Materials Project"}, {"formula": "Sr", "share_of_atoms": 0.25}], "energy_above_that_mixture_meV_per_atom": 91}, "notes_on_the_results": {"notes": ["The strongest bonds, judged by their lengths, form layers, and the shortest contact between those is Sr–Sr at 4.45 Å.", "The magnetic order is undecided, since no order with opposed spins was tried. DFT often gives a metal weak moments that the real one lacks, so this one's may not be real.", "The Sr–Sr contact of 4.45 Å isn't counted as a bond, but is at most 5% longer than the bonds in Sr metal, so the crystal's bonding may well be three-dimensional after all."]}, "run_times": {"relaxation_and_ground_state": ["The learned potential PET-MAD, first guess at the structure, which DFT may not use (4 atoms): 10 s on 4 vCPUs (AMD EPYC).", "r²SCAN+rVV10 single point, 4 runs (4 atoms): from 5 s (240 k-points, light settings) to 14 s (240 k-points, spin-polarised, light settings) on 4 vCPUs (AMD EPYC), summing to 35 s.", "r²SCAN+rVV10 relaxation, 3 runs (4 atoms): from 15 s (320 k-points, spin-polarised, 6 steps) to 39 s (1,875 k-points, spin-polarised, 5 steps) on 16 vCPUs (AMD EPYC), summing to 73 s.", "r²SCAN+rVV10 relaxation (4 atoms, 320 k-points, 6 steps): 16 s on 4 vCPUs (AMD EPYC).", "r²SCAN+rVV10 single point with band energies (4 atoms, 1,875 k-points, bands at 340 k-points, spin-polarised): 24 s on 16 vCPUs (AMD EPYC).", "Together these used 30 vCPU-minutes."]}}